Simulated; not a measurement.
{"formula": "C12H16N2O3", "space_group": "P-1", "property": "effective masses", "method": {"name": "r²SCAN+rVV10 without spin–orbit coupling or phonons, as the bare bands' conductivity masses, averaged over each edge's carriers at 300 K", "program": "The DFT code and BoltzTraP2 26.3.1"}, "notes": ["A carrier's mass is the harmonic mean over directions.", "The distance to the next band is the least at one k-point, among the states within 0.1 eV of the edge.", "Values are capped at 50 mₑ. A heavier mass is only rough, and the interpolation's noise can make it far too light.", "Coordinates of k are in the reciprocal axes of the conventional cell.", "The remaining notes are on the crystal's structure and ground state.", "In a crystal of molecules, the gap in r²SCAN+rVV10 was typically 35 to 45% narrower than by G₀W₀ in our tests."], "caution": "Some of these results are doubtful; see the notes after them.", "structure": {"cell": {"a": 5.313, "b": 9.502, "c": 12.146, "alpha": 72.63, "beta": 79.25, "gamma": 76.16}, "sites": [["C", "2i", -0.0094, 0.2006, 0.0577], ["C", "2i", 0.0395, 0.2029, 0.941], ["C", "2i", 0.0495, 0.2771, 0.2284], ["C", "2i", 0.1228, 0.4039, 0.3649], ["C", "2i", 0.1079, 0.8033, 0.3323], ["C", "2i", 0.1224, 0.2784, 0.1018], ["C", "2i", 0.2198, 0.2838, 0.8667], ["C", "2i", 0.2528, 0.8808, 0.3866], ["C", "2i", 0.3042, 0.3578, 0.0277], ["C", "2i", 0.2906, 0.0334, 0.3082], ["C", "2i", 0.3526, 0.3607, 0.9105], ["C", "2i", 0.4548, 0.1072, 0.3542], ["H", "2i", 0.0656, 0.8578, 0.0916], ["H", "2i", 0.0625, 0.1191, 0.7039], ["H", "2i", 0.1529, 0.8605, 0.8848], ["H", "2i", 0.1462, 0.6569, 0.7588], ["H", "2i", 0.0413, 0.7074, 0.3959], ["H", "2i", 0.1478, 0.895, 0.4705], ["H", "2i", 0.2338, 0.7629, 0.2616], ["H", "2i", 0.242, 0.4679, 0.4886], ["H", "2i", 0.2546, 0.2887, 0.7749], ["H", "2i", 0.4081, 0.4168, 0.0623], ["H", "2i", 0.3434, 0.9524, 0.6434], ["H", "2i", 0.3801, 0.0238, 0.2206], ["H", "2i", 0.3676, 0.1202, 0.4407], ["H", "2i", 0.445, 0.8111, 0.4044], ["H", "2i", 0.4959, 0.4226, 0.8534], ["H", "2i", 0.4967, 0.394, 0.3941], ["O", "2i", 0.0367, 0.1288, 0.3001], ["O", "2i", 0.1157, 0.5536, 0.6114], ["O", "2i", 0.4726, 0.2542, 0.2763], ["N", "2i", 0.2185, 0.3432, 0.27], ["N", "2i", 0.3039, 0.4164, 0.4228]], "relaxed_in": "r²SCAN+rVV10", "starting_structure": "a measured one from the Crystallography Open Database"}, "values": {"electron_mass_mₑ": 2.7, "electron_masses_by_direction_mₑ": {"at 7° from a": 1.1, "at 17° from the normal to the ac plane": 5.1, "normal to the ab plane": "over 50"}, "electron_density_of_states_mass_mₑ": 4.0, "effective_density_of_conduction_states_at_300_K_per_cm3": 2e+20, "conduction_bottom_at": "zone-boundary point k = (0, 0.5, 0.5)", "distance_to_the_next_conduction_band_eV": 0.0, "hole_mass_mₑ": 5.0, "hole_masses_by_direction_mₑ": {"at 4° from a": 1.8, "at 15° from the normal to the ac plane": 22, "normal to the ab plane": "over 50"}, "hole_density_of_states_mass_mₑ": 6.4, "effective_density_of_valence_states_at_300_K_per_cm3": 4.1e+20, "valence_top_at": "zone-boundary point k = (0.5, 0, 0.5)", "distance_to_the_next_valence_band_eV": 0.03}, "ground_state": {"method": "r²SCAN+rVV10", "program": "dft", "energy_above_hull_meV_per_atom": 212, "magnetic_order": "none"}, "notes_on_the_results": {"notes": ["Electrons, whose edge lies at the zone-boundary point k = (0, 0.5, 0.5): 1.12 mₑ at 7° from a, 5.07 at 17° from the normal to the ac plane and 290 normal to the ab plane, with a harmonic mean of 2.74. Their density-of-states mass, with all bands and valleys, is 3.99 mₑ. At the edge's own wavevector, the next band lies 0.18 eV higher. Among the states within 0.1 eV of the edge, that vertical distance falls to zero.", "Holes, whose edge lies at the zone-boundary point k = (0.5, 0, 0.5): 1.81 mₑ at 4° from a, 22.4 at 15° from the normal to the ac plane and 380 normal to the ab plane, with a harmonic mean of 5.00. Their density-of-states mass, with all bands and valleys, is 6.41 mₑ. At the edge's own wavevector, the next band lies 0.11 eV lower. Among the states within 0.1 eV of the edge, that vertical distance falls to about 0.03 eV.", "The remaining notes are on the crystal's structure and ground state.", "Its volume ends 8% smaller than in the measured structure from which it began. The calculation leaves out thermal and zero-point expansion."], "on_the_method": {"known_error": "We have no test on crystals of molecules or on bands as narrow as its holes', whose masses depend strongly on the functional, and whose real carriers often hop as small polarons."}}, "run_times": {"this_property": ["r²SCAN+rVV10 single point with band energies, 5 runs (66 atoms, 24 k-points): from 24 s (bands at 58 k-points) to 83 s (bands at 320 k-points) on 16 vCPUs (Intel Xeon), summing to 4.2 min.", "BoltzTraP2, band interpolation and Boltzmann transport (66 atoms, 10 bands, 587 irreducible k-points): 8 s on 4 vCPUs (AMD EPYC).", "Together these used 67 vCPU-minutes."]}}